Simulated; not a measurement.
{"formula": "CsNa3P4O12·4H2O", "space_group": "Imm2", "property": "elastic stiffness", "method": {"name": "r²SCAN, from the stresses under strains of about 1% with the atoms relaxed, at 0 K", "program": "dft", "known_error": "In our tests of r²SCAN on semiconductors and insulators without moments, the bulk modulus was typically 6% from the measured one (167 crystals), and the shear modulus 4%, mostly too high (57)."}, "notes": ["The constants are the independent ones, in Voigt's notation, with x along a and y in the plane of a and b.", "The first three moduli are a polycrystal's, as Hill's means of Reuss's and Voigt's bounds, and they give the sound speeds and the Debye temperature. The hydrostatic bulk modulus is a single crystal's, in the limit of zero pressure. The minimum conductivity is Cahill's estimate of what vibrations alone would carry in the same solid fully disordered, at high temperature, and isn't the crystal's.", "An elastically stable crystal can still have unstable vibrations.", "The remaining notes are on the crystal's structure and ground state.", "The gap in r²SCAN is typically 20 to 30% too narrow, by our tests."], "structure": {"cell": {"a": 7.765, "b": 14.376, "c": 6.949}, "sites": [["Cs", "2a", 0, 0, -0.0099], ["Na", "2b", 0, 0.5, 0.3217], ["Na", "4d", 0, 0.2795, 0.2729], ["H", "8e", 0.0993, 0.2444, 0.9038], ["H", "8e", 0.0989, 0.3598, 0.6557], ["P", "8e", 0.1952, 0.1018, 0.5039], ["O", "4c", 0.2016, 0, 0.4043], ["O", "4d", 0, 0.1066, 0.5802], ["O", "4d", 0, 0.2147, 0.9626], ["O", "4d", 0, 0.3696, 0.5718], ["O", "8e", 0.1962, 0.3953, 0.1789], ["O", "8e", 0.2215, 0.169, 0.3429]], "relaxed_in": "r²SCAN", "starting_structure": "a measured one from the Crystallography Open Database"}, "values": {"bulk_modulus_GPa": 30.3, "shear_modulus_GPa": 18.3, "young_modulus_GPa": 45.7, "poisson_ratio": 0.25, "elastically_stable": true, "elastic_constants_GPa": {"C11": 74.1, "C12": 18.7, "C13": 16.9, "C22": 64.5, "C23": 14.2, "C33": 42.9, "C44": 13.3, "C55": 17.2, "C66": 19.8}, "density_g_per_cm3": 2.53, "hydrostatic_bulk_modulus_GPa": 29.4, "bulk_modulus_bounds_GPa": [29.4, 31.2], "shear_modulus_bounds_GPa": [17.8, 18.8], "universal_anisotropy_index": 0.35, "bulk_over_shear_modulus": 1.65, "young_moduli_along_x_y_z_GPa": [64.6, 57.3, 37.4], "linear_compressibilities_along_x_y_z_per_TPa": [7.12, 9.63, 17.3], "longitudinal_sound_speed_km_per_s": 4.66, "transverse_sound_speed_km_per_s": 2.69, "mean_sound_speed_km_per_s": 2.99, "debye_temperature_K": 388, "minimum_lattice_thermal_conductivity_W_per_m_K": 1.1}, "ground_state": {"method": "r²SCAN", "program": "dft", "energy_above_hull_meV_per_atom": 33, "magnetic_order": "none"}, "run_times": {"this_property": ["r²SCAN relaxation in a fixed cell for the elastic constants, 7 runs (32 atoms, 48 k-points): from 17 s (4 steps) to 45 s (8 steps) on 16 vCPUs (AMD EPYC), summing to 3.9 min."]}}